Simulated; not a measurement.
{"formula": "LaAuZnGe2", "space_group": "I-4m2", "property": "Mössbauer parameters", "of": {"nucleus": "197Au"}, "method": {"name": "r²SCAN", "program": "dft", "known_error": "Those of linear gold(I) were 11 to 38% too small, and those of square-planar gold(III) up to 1.9 mm/s off, most of all where the measured one is near zero."}, "notes": ["Spin–orbit coupling is left out, which can move the gradients at and beside Au. In our tests it moved some heavy elements' by next to nothing, and Bi's in Bi₂Se₃ by over half.", "The line was fitted to shifts from −1.47 to +2.45 mm/s, so one outside that range may be further off."], "structure": {"cell": {"a": 4.404, "c": 10.474}, "sites": [["La", "2a", 0, 0, 0], ["Au", "2c", 0, 0.5, 0.25], ["Zn", "2d", 0, 0.5, 0.75], ["Ge", "4e", 0, 0, 0.382]], "relaxed_in": "r²SCAN", "starting_structure": "a calculated one from the Alexandria database"}, "values": {"sites": {"Au": {"isomer_shift_mm_per_s": null, "quadrupole_splitting_mm_per_s": -0.97, "Vzz_1e21_V_per_m2": -9.18, "asymmetry": 0, "Vzz_axis": "along c"}}}, "ground_state": {"method": "r²SCAN", "program": "dft", "energy_above_hull_meV_per_atom": 27, "magnetic_order": "none"}, "notes_on_the_results": {"notes": ["The parameters are for atoms at rest. Velocities are for the γ ray of 77.3 keV. The splitting has the sign of eQVzz, for the ground level's tabulated quadrupole moment Q of +547 mb (Stone, IAEA, INDC(NDS)-0833, 2021).", "At Au the isomer shift comes out as +2.54 mm/s.", "By Löwdin's projections in the DFT code, Au's d orbitals hold 9.60 electrons, and dxy + dx²−y² − (dxz + dyz)/2 − dz² is +0.02, with z along the axis of Vzz. These counts move charge from anions to cations, so they compare only between sites with like neighbours, and to about 0.03 electron. A positive imbalance makes Vzz more positive, but uneven p orbitals, which aren't counted, often outweigh it.", "The isomer shift is against a source in Pt, from the density at the nucleus by a straight line that is fitted to the measured shifts of 12 sites. It misses those by nearly a fifth of their range, so the shift isn't given as a value."]}, "run_times": {"this_property": ["r²SCAN single point with electric field gradients (5 atoms, 4,000 k-points): 2.0 min on 4 vCPUs (Intel Xeon).", "r²SCAN single point with electric field gradients on a coarser k-mesh as a check (5 atoms, 1,944 k-points): 27 s on 4 vCPUs (Intel Xeon).", "r²SCAN single point (5 atoms, 864 k-points): 26 s on 4 vCPUs (AMD EPYC).", "Together these used 12 vCPU-minutes."]}}